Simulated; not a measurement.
{"formula": "Rb2KAlH6", "space_group": "Fm-3m", "property": "spin–orbit splittings at the band edges", "method": {"name": "r²SCAN with spin–orbit coupling", "program": "dft", "known_error": "In our tests on 11 semiconductors with no atom heavier than tellurium, r²SCAN's split-off energies were typically 5% under the measured ones (in Carrier and Wei, arXiv:cond-mat/0403409), while its gaps are usually too narrow, and its spin splittings have had only one test against measurement (Sakano et al., arXiv:1205.3005)."}, "notes": ["The bands, and so the gap, were made self-consistent with spin–orbit coupling, with no atom moved.", "The crystal has an inversion, which with time reversal keeps every level twofold, so no band's spins are split.", "The remaining notes are on the crystal's structure and ground state.", "The gap in r²SCAN is typically 20 to 30% too narrow, by our tests."], "structure": {"cell": {"a": 8.617}, "sites": [["Rb", "8c", 0.25, 0.25, 0.25], ["K", "4a", 0, 0, 0], ["Al", "4b", 0.5, 0.5, 0.5], ["H", "24e", 0.2949, 0, 0]], "relaxed_in": "r²SCAN", "starting_structure": "a calculated one from the Alexandria database"}, "values": {"r²SCAN_gap_without_the_coupling_eV": 3.5, "r²SCAN_gap_with_the_coupling_eV": 3.5, "valence_top_at": "W", "conduction_bottom_at": "Γ", "valence_spin_splitting_meV": 0, "valence_spin_splitting_coefficient_α_eV_Å": 0, "conduction_spin_splitting_meV": 0, "conduction_spin_splitting_coefficient_α_eV_Å": 0}, "ground_state": {"method": "r²SCAN", "program": "dft", "energy_above_hull_meV_per_atom": 0, "magnetic_order": "none"}, "notes_on_the_results": {"notes": ["Without the coupling, neither edge is a threefold level that lies clear of the other bands, so no split-off energy is given."]}, "run_times": {"this_property": ["r²SCAN+SOC single point with band energies (10 atoms, 4×4×4 k-mesh, with a search for the band edges over many further k-points): 6 s on 16 vCPUs (AMD EPYC)."]}}